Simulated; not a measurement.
{"formula": "Nb4V2Si5", "space_group": "Ibam", "property": "surface energy and work function", "of": {"face": "(0 1 1)", "termination": "NbVSi, with Nb at 0.38 Å beneath it as cut"}, "method": {"name": "r²SCAN on a slab", "program": "dft", "known_error": "In our r²SCAN tests, work functions were 0.2 eV too low on average and up to 0.7 (37 faces of 16 crystals), and five elements' mean surface energies within 21% of measurement; compounds' are untested."}, "notes": ["The surface stress is rough: in our test on one face of a metal, it went from 0.8 to 1.9 N/m with the mesh and the thickness.", "The cut breaks 20.8 Nb–Si (2.50 to 2.86 Å), 11.9 Nb–Nb (3.02 to 3.26 Å), 8.9 Nb–V (3.10 to 3.37 Å), 8.9 V–Si (2.47 to 2.66 Å), 3.0 Si–Si (2.49 to 2.56 Å) and 3.0 V–V (2.49 Å) bonds per nm², for the two new faces together.", "The slab is bare and stoichiometric. A learned potential (PET-OMat) chose its cut and starting positions, from which r²SCAN relaxed it. A reconstruction may have been missed, and no other thickness was tried."], "structure": {"cell": {"a": 7.859, "b": 16.395, "c": 4.986}, "sites": [["Nb", "8j", 0.1143, 0.1436, 0], ["Nb", "8j", 0.2453, 0.4359, 0], ["V", "8g", 0, 0.3088, 0.25], ["Si", "4a", 0, 0, 0.25], ["Si", "8j", 0.0831, 0.5671, 0], ["Si", "8j", 0.2055, 0.7826, 0]], "relaxed_in": "r²SCAN", "starting_structure": "a calculated one from the Materials Project", "slab": {"atoms": 66, "thickness_A": 14.3, "surface_cell": {"a": 7.86, "b": 9.43, "gamma": 114.6}}}, "values": {"surface_energy_J_per_m2": 2.41, "work_function_eV": 3.92, "tensile_surface_stress_averaged_over_directions_N_per_m": 2.4, "outer_atoms_move_out_from_slab_middle_A": {"Si": 0.05, "Nb": -0.2, "V": -0.17}}, "ground_state": {"method": "r²SCAN", "program": "dft", "energy_above_hull_meV_per_atom": 0, "magnetic_order": "none"}, "run_times": {"this_property": ["The learned potential PET-OMat, first guess at the structure, which DFT may not use (22 atoms): 13 s on 4 vCPUs (AMD EPYC).", "The learned potential PET-OMat, screening and relaxations of candidate slabs, 3 runs (at most 112 atoms): from 39 s (1 face) to 5.5 min (15 faces) on 16 vCPUs, summing to 7.4 min.", "r²SCAN relaxation in a fixed cell, 4 runs (cell with vacuum): from 43 s (44 atoms, 40 k-points, 5 steps) to 1.9 min (66 atoms, 20 k-points, 8 steps) on 16 vCPUs (AMD EPYC), summing to 4.7 min.", "r²SCAN single point, 8 runs: from 48 s (44 atoms, 66 k-points, cell with vacuum) to 1.7 min (66 atoms, 42 k-points, cell with vacuum) on 16 vCPUs (AMD EPYC), summing to 8.9 min.", "Together these used 5.6 vCPU-hours.", "These runs were for 4 cuts of its faces together."]}}